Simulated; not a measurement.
{"formula": "YbFeGe", "space_group": "C2/m", "property": "magnetic moments under pressure", "method": {"name": "r²SCAN, from cells of slightly less and more volume with the shape and atoms relaxed, at 0 K", "program": "dft", "known_error": "In our tests of r²SCAN on three strongly magnetic metals, the net moment's fall with pressure was within 12% of the measured one in two of them, but three times too small in YFe₂, and in 29 crystals whose d ln m/d ln V was 1 or more, another meta-GGA found no magnetic order in half, and typically differed by a factor of two in the rest."}, "notes": ["The values leave out spin–orbit coupling.", "The remaining notes are on the crystal's structure and ground state.", "A real form can lie above another if it is made at high pressure or temperature. DFT can also misrank two forms, as r²SCAN puts rutile above anatase, and hcp Co above bcc.", "r²SCAN binds trivalent Yb too weakly, by about 0.6 eV for each Yb atom beyond its usual error, and divalent YbCl₂ by 0.4, in our tests against measurement. It also puts Yb's filled 4f levels too high, which narrows the gap of a compound of divalent Yb or closes it. r²SCAN puts the magnetic metals Cr, Fe and Co too low in energy beside many of their compounds, so one that has been made can seem unstable, most of all where that element is among its competing phases.", "r²SCAN can give a metal moments that are too large, or that the real one lacks, and can choose the wrong order."], "caution": "The crystal's structure or ground state is in some doubt; see the notes after the results.", "values": {"log_moment_slope_with_log_volume": 0.04, "hydrostatic_bulk_modulus_GPa": 49.5}, "structure": {"cell": {"a": 10.568, "b": 3.874, "c": 6.975, "beta": 125.05}, "sites": [["Yb", "4i", 0.0631, 0, 0.2921], ["Fe", "4i", 0.2852, 0, 0.9237], ["Ge", "4i", 0.351, 0, 0.3261]], "relaxed_in": "r²SCAN", "starting_structure": "a calculated one from the Materials Project"}, "ground_state": {"method": "r²SCAN", "program": "dft", "energy_above_hull_meV_per_atom": 233, "magnetic_order": "antiferromagnetic"}, "notes_on_the_results": {"notes": ["With 2% less and more volume (steps of 0.02 in ln V), and the shape and atoms relaxed, in the same magnetic order, the pressure changes by +1.09 and −0.89 GPa, which is a bulk modulus of 49.5 GPa. Each 1% of volume changes a by 0.27%, b by 0.59% and c by 0.32%, and the angles too.", "The integral of the spin density's size, which is 1.13 μB per atom, changes by −0.11% when squeezed and by +0.03% when stretched, so d ln m/d ln V is 0.04.", "The remaining notes are on the crystal's structure and ground state.", "Started from a learned potential's guess instead, DFT relaxes the crystal into another form, with space group C2/m and 18.79 Å³ per atom, which is 15 meV per atom lower.", "Another structure of this formula, one built by analogy in space group P4/nmm, lies 149 meV per atom below the crystal.", "Spin–orbit coupling takes the ground state's density of states at the Fermi level from 1.09 to 2.08 per eV per atom. So large a change may come from a sharp peak, and is then unreliable."]}, "run_times": {"this_property": ["r²SCAN relaxation in a fixed cell, 9 runs (12 atoms, 450 k-points, spin-polarised): from 3.1 min (1 step) to 10 min (6 steps) on 16 vCPUs, summing to 57 min."]}}